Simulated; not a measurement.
{"formula": "NbCrB3", "space_group": "Cmcm", "property": "Bader charges", "method": {"name": "r²SCAN, with Bader's analysis of the density", "program": "our DFT code", "known_error": "In our tests on over 100 crystals, our DFT code's and VASP's mean charges of an element differed by 0.01 e in the median, and by about 0.3 e at most, in perchlorates, where our DFT code's match a calculation with all the electrons."}, "notes": ["A Bader charge is not an oxidation state: in a salt it's usually smaller, and in an alloy it also counts how the atoms share the space.", "Our own script averages the atoms' charges, and gives any maximum of the density on a bond between two like atoms of a non-metal or metalloid to those atoms.", "Electrons between the atoms, as in an electride, count as an atom's unless the density has a maximum there.", "The remaining notes are on the crystal's structure and ground state.", "r²SCAN puts the magnetic metals Cr, Fe and Co too low in energy beside many of their compounds, so one that has been made can seem unstable, most of all where that element is among its competing phases.", "A non-collinear magnetic order, of which none was calculated, may be lower.", "r²SCAN can give a metal moments that are too large, or that the real one lacks, and can choose the wrong order."], "structure": {"cell": {"a": 3.247, "b": 18.464, "c": 3.032}, "sites": [["Nb", "4c", 0, 0.0735, 0.25], ["Cr", "4c", 0, 0.7948, 0.25], ["B", "4c", 0, 0.3754, 0.25], ["B", "4c", 0, 0.4755, 0.25], ["B", "4c", 0, 0.6758, 0.25]], "relaxed_in": "r²SCAN", "starting_structure": "a guess, made by putting other elements into a known structure and scaling its cell"}, "values": {"mean_charges_e": {"Nb": 1.45, "Cr": 0.9, "B": -0.78}, "mean_basin_volumes_Å3": {"Nb": 11.0, "Cr": 9.4, "B": 8.3}}, "ground_state": {"method": "r²SCAN", "program": "our DFT code", "energy_above_hull_meV_per_atom": 4, "magnetic_order": "antiferromagnetic"}, "run_times": {"this_property": ["Our DFT code, r²SCAN single point with Bader charges (20 atoms, 800 k-points, spin-polarised): 97 s on 16 vCPUs (AMD EPYC)."]}}